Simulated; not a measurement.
{"formula": "Ca3Y4Te8", "space_group": "C2/m", "property": "Bader charges", "method": {"name": "r²SCAN+rVV10, with Bader's analysis of the density", "program": "our DFT code", "known_error": "In our tests on over 100 crystals, our DFT code's and VASP's mean charges of an element differed by 0.01 e in the median, and by about 0.3 e at most, in perchlorates, where our DFT code's match a calculation with all the electrons."}, "notes": ["Sites are numbered by element in the order of the structure's list, and are given only where an element's atoms differ by 0.05 e or more.", "A Bader charge is not an oxidation state: in a salt it's usually smaller, and in an alloy it also counts how the atoms share the space.", "Our own script averages the atoms' charges, and gives any maximum of the density on a bond between two like atoms of a non-metal or metalloid to those atoms.", "Electrons between the atoms, as in an electride, count as an atom's unless the density has a maximum there.", "The values leave out spin–orbit coupling."], "values": {"mean_charges_e": {"Ca": 1.43, "Y": 1.77, "Te": -1.42}, "charges_of_unlike_sites_e": {"Y1": 1.78, "Y2": 1.81, "Y3": 1.75, "Te1": -1.5, "Te2": -1.4, "Te3": -1.41, "Te4": -1.39}, "mean_basin_volumes_Å3": {"Ca": 14.2, "Y": 17.0, "Te": 45.5}}, "structure": {"cell": {"a": 12.371, "b": 12.39, "c": 8.723, "beta": 134.62}, "sites": [["Ca", "2a", 0, 0, 0], ["Ca", "4e", 0.25, 0.25, 0], ["Y", "2b", 0, 0.5, 0], ["Y", "2d", 0, 0.5, 0.5], ["Y", "4f", 0.25, 0.25, 0.5], ["Te", "4g", 0, 0.2513, 0], ["Te", "4h", 0, 0.2487, 0.5], ["Te", "4i", 0.2489, 0, 0.5037], ["Te", "4i", 0.2533, 0, 0.0016]], "relaxed_in": "r²SCAN+rVV10", "starting_structure": "a calculated one from the Alexandria database"}, "ground_state": {"method": "r²SCAN+rVV10", "program": "our DFT code", "energy_above_hull_meV_per_atom": 22, "magnetic_order": "none"}, "run_times": {"this_property": ["Our DFT code, r²SCAN+rVV10 single point with Bader charges (15 atoms, 192 k-points): 34 s on 16 vCPUs (AMD EPYC)."]}}